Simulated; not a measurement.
{"fragment": "CH3CHCHN(CH3)CH3", "formula": "C5H11N", "face": "θ-CuAl₂(101)", "about": "Part of a network of reactions for the thermal atomic layer deposition of CuAl2 on itself. The slab was cut from the crystal at rev-vdW-DF2's lattice (a = 6.044, c = 4.870 Å), and is 6.3 Å thick, with its lowest 42% of atoms held and Al and Cu outermost. In rev-vdW-DF2 its surface energy is 20% above that of the lowest face that was tried, (001), at chemical potentials midway between those of the film's equilibria with its two neighbouring solids. In rev-vdW-DF2's tests of this slab with Cl, CO and an adatom, a finer k-mesh than the energies' moved an energy of adsorption by up to 0.03 eV (2.5%), a wider cell (where the site was the same) by 0.01 eV (1.1%), and more held layers by 0.11 eV (10.4%), where the percentages are of those energies' mean size. By rev-vdW-DF2's static energies this ending would take up more Al even at the film's Al-poor limit, so a lone fragment here binds to a face that would probably be partly covered. The film is taken to be this form of the crystal, though it may grow in another, or be amorphous.", "method": "Plane-wave PAW DFT. rev-vdW-DF2 made the structures and vibrations, from starts that learned potentials proposed, and r²SCAN+rVV10, optB88-vdW and RPBE are single points on those structures. optB88-vdW is close kin to rev-vdW-DF2, so their agreement shows little, and RPBE has no dispersion, so it binds large fragments too weakly. A star marks what is adsorbed. Each fragment is alone in its cell on a clean face, where a film that grows is crowded and rough. Energies are electronic, with no zero-point energy unless they say so. The slab is Al48Cu24, with its lowest 30 atoms held, in a cell of 1.41 nm² by 25 Å, with a dipole correction. Its k-mesh is 2×2 shifted for structures and 3×3 shifted for energies, which are extrapolated from a Gaussian smearing of 0.2 eV. Each energy had a search for lower electronic states. rev-vdW-DF2's also tested for a magnet, and the other methods have spin only where it found one. Free molecules and solids were relaxed in rev-vdW-DF2 too, in cells and meshes of their own, and each method has one cutoff for them and the slab. Atoms count as bonded within 1.22 times the sum of their covalent radii plus 0.1 Å, and hollows of different stacking aren't told apart. Wavenumbers are with the slab held still, so by the reduced mass the stretch of a bond to one of its atoms is too low, by up to about half where that atom is much the lighter.", "search": "The learned potential PET-MAD relaxed 112 starts, which were made by docking it at random sites. It then tried 96 changes to the lowest. Another learned potential relaxed 144 more starts. DFT relaxed 5 of the proposed structures.", "known_errors": ["Against 9 binding energies of H, O and small molecules on Ru, Rh and Ir, derived from measurements, the mean absolute error was 0.33 eV (29% of the mean size) in rev-vdW-DF2, 0.49 (43%) in r²SCAN+rVV10, 0.33 (29%) in optB88-vdW and 0.29 (25%) in RPBE. In rev-vdW-DF2, all of them were too strong. RPBE's error is mostly that of NH₃ and two alkanes, which it binds too weakly or not at all. In rev-vdW-DF2, 7 differences between them of over 0.2 eV (0.61 on average) were 25% off, and 100% had the right sign. So rev-vdW-DF2 missed our pass mark (0.2 eV and 25%, with differences under 50% off and 85% right in sign). Trends between faces are barely tested. No measured case had a halogen, a precursor or a large ligand, or was on Mo or a compound.", "A random 75 early fragments were searched again, about three times as hard and from another seed. In rev-vdW-DF2 that found a state over 0.1 eV lower (3% of a mean formation energy) in 6 of them, by at most 0.8 eV. The larger ones among them had had about 50 to 65 starts on PET-MAD, where later ones have 112."], "adsorption_energy_eV": {"reaction": "CH3CHCHN(CH3)CH3(g) → CH3CHCHN(CH3)CH3*", "rev-vdW-DF2": -0.94, "r²SCAN+rVV10": -1.12, "optB88-vdW": -1.03, "RPBE": 0.08, "range": "1.20 eV, 151% of their mean size (0.18 eV without RPBE)", "signs": "differ, but only by RPBE's"}, "formation_energy_eV": {"reaction": "5 CH4(g) + NH3(g) → CH3CHCHN(CH3)CH3* + 6 H2(g)", "rev-vdW-DF2": 4.05, "r²SCAN+rVV10": 4.52, "optB88-vdW": 3.93, "RPBE": 5.86, "range": "1.93 eV, 42% of their mean size (0.59 eV without RPBE)", "signs": "agree"}, "desorption": {"about": "Whole, by detailed balance with an ideal gas, assuming that every collision sticks with no barrier, on 15 sites a nm². It may react sooner. The adsorbate's atoms vibrate harmonically on a rigid slab, with imaginary modes and those under 50 cm⁻¹ raised to that, which understates the entropy of what is loosely bound.", "°C": [200, 300, 400], "rev-vdW-DF2_zero_point_change_on_adsorbing_eV": 0.05, "free_energy_of_adsorption_at_10_Pa_eV": {"rev-vdW-DF2": [0.42, 0.69, 0.95], "r²SCAN+rVV10": [0.24, 0.51, 0.78], "optB88-vdW": [0.33, 0.6, 0.87]}, "log10_rate_constant_per_s": {"rev-vdW-DF2": [8.4, 9.9, 11.0], "r²SCAN+rVV10": [6.5, 8.4, 9.7], "optB88-vdW": [7.5, 9.2, 10.4], "range": [1.9, 1.5, 1.3]}, "unbound_at_this_structure_or_too_weakly_bound_for_a_rate_in": ["RPBE"]}, "in_rev-vdW-DF2": {"bonded": "N to 1 Al", "bonds_to_the_slab_Å": {"N9–Al(s)": [2.22]}, "own_bonds_Å": {"C1–C5": 1.49, "C5–C7": 1.34, "C7–N9": 1.44, "N9–C10": 1.48, "N9–C14": 1.49}, "bader_charge_e": -0.1, "bader_charges_e": {"C1": 0.03, "C5": -0.01, "C7": 0.22, "N9": -1.15, "C10": 0.28, "C14": 0.28}, "work_function_eV": {"clean": 4.6, "with_it": 3.69}, "largest_move_of_a_slab_atom_Å": 0.11, "wavenumbers_cm-1": "40 43 59 87 129 155 192 211 216 238 277 320 368 430 459 564 780 804 920 938 994 1019 1030 1072 1087 1153 1164 1240 1290 1321 1363 1381 1407 1418 1424 1428 1435 1441 1453 1657 2914 2920 2924 2967 2997 3003 3013 3025 3026 3047 3077", "poses_and_their_eV_above_it_on_the_structures_mesh": [["N to 1 Al", 0.0], ["C to 1 Al", 0.02], ["C to 1 Al; C to 1 Cu; N to 1 Al", 0.37]], "structure_Å": "C1 0.00 0.00 3.12; H2 0.23 -0.30 4.16; H3 0.45 -0.77 2.46; H4 0.50 0.96 2.91; C5 -1.48 0.08 2.91; H6 -2.05 -0.83 3.12; C7 -2.09 1.18 2.46; H8 -1.53 2.09 2.22; N9 -3.50 1.33 2.19; C10 -4.32 0.19 2.67; H11 -4.20 0.06 3.76; H12 -5.38 0.41 2.45; H13 -4.03 -0.73 2.15; C14 -3.99 2.59 2.79; H15 -3.38 3.43 2.44; H16 -3.94 2.53 3.89; H17 -5.03 2.77 2.47; Al(s) -3.84 1.36 0.00"}, "run_times": ["a search for a fragment's poses with the learned potential PET-MAD (89 atoms): 633 s on 16 vCPUs (AMD EPYC).", "relaxations with a learned potential, and not DFT (89 atoms): 21 s on one shared H100.", "rev-vdW-DF2 relaxation of a slab, 6 runs (72 to 89 atoms): 53 to 281 s each on 16 vCPUs (AMD EPYC, Intel Xeon).", "rev-vdW-DF2 single point on a slab, with a search for lower electronic states, 4 runs (72 to 89 atoms): 18 to 886 s each on 16 vCPUs (AMD EPYC, Intel Xeon).", "r²SCAN+rVV10 single point on a slab, with a search for lower electronic states, 2 runs (72 to 89 atoms): 135 to 322 s each on 16 vCPUs (AMD EPYC, Intel Xeon).", "optB88-vdW single point on a slab, with a search for lower electronic states, 2 runs (72 to 89 atoms): 32 to 112 s each on 16 vCPUs (Intel Xeon).", "RPBE single point on a slab, with a search for lower electronic states, 2 runs (72 to 89 atoms): 27 to 50 s each on 16 vCPUs (AMD EPYC).", "rev-vdW-DF2 force constants of an adsorbate by finite differences in the DFT code, 3 runs (89 atoms): 530 to 641 s each on 16 vCPUs (AMD EPYC, Intel Xeon)."]}